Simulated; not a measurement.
{"formula": "SrCaPdO3", "space_group": "C2/m", "property": "spin–orbit splittings at the band edges", "method": {"name": "r²SCAN with spin–orbit coupling", "program": "dft", "known_error": "In our tests on 11 semiconductors with no atom heavier than tellurium, r²SCAN's split-off energies were typically 5% under the measured ones (in Carrier and Wei, arXiv:cond-mat/0403409), while its gaps are usually too narrow, and its spin splittings have had only one test against measurement (Sakano et al., arXiv:1205.3005)."}, "notes": ["The bands, and so the gap, were made self-consistent with spin–orbit coupling, with no atom moved.", "The crystal has an inversion, which with time reversal keeps every level twofold, so no band's spins are split.", "Coordinates of k are in the reciprocal axes of the conventional cell."], "caution": "The crystal's structure or ground state is in some doubt; see the notes after the results.", "values": {"r²SCAN_gap_without_the_coupling_eV": 0.71, "r²SCAN_gap_with_the_coupling_eV": 0.7, "valence_top_at": "zone-boundary point k = (0.5, 0.5, 0)", "conduction_bottom_at": "Γ", "valence_spin_splitting_meV": 0, "valence_spin_splitting_coefficient_α_eV_Å": 0, "conduction_spin_splitting_meV": 0, "conduction_spin_splitting_coefficient_α_eV_Å": 0}, "structure": {"cell": {"a": 12.986, "b": 3.939, "c": 6.856, "beta": 105.29}, "sites": [["Sr", "4i", 0.1477, 0, 0.0756], ["Ca", "4i", 0.1486, 0, 0.5724], ["Pd", "4i", 0.4981, 0, 0.7473], ["O", "4i", 0.0001, 0, 0.2794], ["O", "4i", 0.3344, 0, 0.6604], ["O", "4i", 0.3396, 0, 0.1766]], "relaxed_in": "r²SCAN", "starting_structure": "a calculated one from the Alexandria database"}, "ground_state": {"method": "r²SCAN", "program": "dft", "energy_above_hull_meV_per_atom": 33, "magnetic_order": "none"}, "notes_on_the_results": {"notes": ["Without the coupling, neither edge is a threefold level that lies clear of the other bands, so no split-off energy is given.", "The remaining notes are on the crystal's structure and ground state.", "In our tests on compounds of Rh, Ir, Pd, Pt or Au with oxygen or a halogen, so narrow a gap in r²SCAN was typically 45 to 65% narrower than HSE06's, which may itself be too wide."]}, "run_times": {"this_property": ["r²SCAN+SOC single point with band energies (12 atoms, 108 k-points, with a search for the band edges over many further k-points): 14 s on 16 vCPUs (AMD EPYC)."]}}